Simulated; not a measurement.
{"series": "Rh(CH2CHCHCH2)* → Rh(CH2CHCHCH)* + H*, on the clean faces of conductors", "what_changes": "the face", "about": "These values are gathered from the members' own records, and the series may have further members that aren't given here. A pair of members is compared in the methods that have both. The methods disagree on it if two put it in opposite orders, each by more than any stated margin, and it's otherwise too close to tell if one is within that margin. Signs are counted likewise. A percentage is null where the mean size is within the margin. Agreement between methods doesn't show that they're right.", "quantities": [{"quantity": "the reaction's energy, in eV", "methods_and_checks": ["Plane-wave PAW DFT. rev-vdW-DF2 made the structures and vibrations, from starts that learned potentials proposed, and r²SCAN+rVV10, optB88-vdW and RPBE are single points on those structures. optB88-vdW is close kin to rev-vdW-DF2, so their agreement shows little, and RPBE has no dispersion, so it binds large fragments too weakly. A star marks what is adsorbed. Each fragment is alone in its cell on a clean face, where a film that grows is crowded and rough. Energies are electronic, with no zero-point energy unless they say so. Against 9 binding energies of H, O and small molecules on Ru, Rh and Ir, derived from measurements, the mean absolute error was 0.33 eV (29% of the mean size) in rev-vdW-DF2, 0.49 (43%) in r²SCAN+rVV10, 0.33 (29%) in optB88-vdW and 0.29 (25%) in RPBE. In rev-vdW-DF2, all of them were too strong. RPBE's error is mostly that of NH₃ and two alkanes, which it binds too weakly or not at all. In rev-vdW-DF2, 7 differences between them of over 0.2 eV (0.61 on average) were 25% off, and 100% had the right sign. So rev-vdW-DF2 missed our pass mark (0.2 eV and 25%, with differences under 50% off and 85% right in sign). Trends between faces are barely tested. No measured case had a halogen, a precursor or a large ligand, or was on Mo or a compound. In all 26 whole reactions that were checked against tabulated enthalpies (of metal halides, carbonyls and RuO₄), all four methods put the way from the gaseous precursor to the film too far uphill, by a mean 1.6 to 1.9 eV a molecule (47% to 57% of the mean size). Their spread doesn't show this error, and how it's shared among the steps is unknown."], "members": [{"member": "Rh(100)", "rev-vdW-DF2": -0.05, "r²SCAN+rVV10": -0.14, "optB88-vdW": 0.05, "RPBE": 0.14}, {"member": "Rh(111)", "rev-vdW-DF2": -0.21, "r²SCAN+rVV10": -0.3, "optB88-vdW": -0.1, "RPBE": 0.11}], "agreement": {"margin": 0.05, "all methods but RPBE": {"on_each_member's_sign": {"agree": 1, "disagree": 0, "too_close_to_tell": 1}, "on_each_pair's_order": {"agree": 1, "disagree": 0}}, "all methods": {"on_each_member's_sign": {"agree": 0, "disagree": 2}, "on_each_pair's_order": {"agree": 0, "disagree": 0, "too_close_to_tell": 1}}, "r²SCAN+rVV10 against rev-vdW-DF2": {"on_each_member's_sign": {"agree": 1, "disagree": 0, "too_close_to_tell": 1}, "on_each_pair's_order": {"agree": 1, "disagree": 0}, "mean_difference": -0.09, "mean_absolute_difference_as_percent_of_the_mean_size": 69.2, "mean_absolute_difference_in_changes_between_members_as_percent_of_their_mean_size": 0.0}, "optB88-vdW against rev-vdW-DF2": {"on_each_member's_sign": {"agree": 1, "disagree": 0, "too_close_to_tell": 1}, "on_each_pair's_order": {"agree": 1, "disagree": 0}, "mean_difference": 0.105, "mean_absolute_difference_as_percent_of_the_mean_size": 80.8, "mean_absolute_difference_in_changes_between_members_as_percent_of_their_mean_size": 6.2}, "RPBE against rev-vdW-DF2": {"on_each_member's_sign": {"agree": 0, "disagree": 1, "too_close_to_tell": 1}, "on_each_pair's_order": {"agree": 0, "disagree": 0, "too_close_to_tell": 1}, "mean_difference": 0.255, "mean_absolute_difference_as_percent_of_the_mean_size": 196.2, "mean_absolute_difference_in_changes_between_members_as_percent_of_their_mean_size": 81.3}}}, {"quantity": "the barrier, as the rise from the reactants to the highest of them, the top and the products, in eV", "methods_and_checks": ["Plane-wave PAW DFT. rev-vdW-DF2 made the structures and vibrations, from starts that learned potentials proposed, and r²SCAN+rVV10, optB88-vdW and RPBE are single points on those structures. optB88-vdW is close kin to rev-vdW-DF2, so their agreement shows little, and RPBE has no dispersion, so it binds large fragments too weakly. A star marks what is adsorbed. Each fragment is alone in its cell on a clean face, where a film that grows is crowded and rough. Energies are electronic, with no zero-point energy unless they say so. Against 15 barriers of small molecules on Ru, Rh, Ir and NiAl, derived from measurements (three are those of functionals that match molecular beams, one of them RPBE), the mean absolute error was 0.41 eV (46% of the mean size) in rev-vdW-DF2, 0.50 (55%) in r²SCAN+rVV10, 0.35 (39%) in optB88-vdW and 0.16 (18%) in RPBE. On average rev-vdW-DF2 put the 7 from the gas 0.56 eV (77%) too low, the 5 splittings on the surface 0.29 eV (31%) too low and the 3 recombinations 0.28 eV (22%) too high. In rev-vdW-DF2, 29 differences between them of over 0.2 eV (0.87 on average) were 58% off, and 86% had the right sign. So rev-vdW-DF2 missed our pass mark (0.2 eV and 25%, with differences under 50% off and 85% right in sign). RPBE met it. Trends between faces are barely tested. No measured case had a halogen, a precursor or a large ligand, or was on Mo or a silicide. In all 26 whole reactions that were checked against tabulated enthalpies (of metal halides, carbonyls and RuO₄), all four methods put the way from the gaseous precursor to the film too far uphill, by a mean 1.6 to 1.9 eV a molecule (47% to 57% of the mean size). Their spread doesn't show this error, and how it's shared among the steps is unknown."], "members": [{"member": "Rh(100)", "rev-vdW-DF2": 0.46, "r²SCAN+rVV10": 0.42, "optB88-vdW": 0.55, "RPBE": 0.6}, {"member": "Rh(111)", "rev-vdW-DF2": 0.44, "r²SCAN+rVV10": 0.39, "optB88-vdW": 0.59, "RPBE": 0.63}], "agreement": {"margin": 0.05, "all methods but RPBE": {"on_each_member's_sign": {"agree": 2, "disagree": 0}, "on_each_pair's_order": {"agree": 0, "disagree": 0, "too_close_to_tell": 1}}, "all methods": {"on_each_member's_sign": {"agree": 2, "disagree": 0}, "on_each_pair's_order": {"agree": 0, "disagree": 0, "too_close_to_tell": 1}}, "r²SCAN+rVV10 against rev-vdW-DF2": {"on_each_member's_sign": {"agree": 2, "disagree": 0}, "on_each_pair's_order": {"agree": 0, "disagree": 0, "too_close_to_tell": 1}, "mean_difference": -0.045, "mean_absolute_difference_as_percent_of_the_mean_size": 10.0, "mean_absolute_difference_in_changes_between_members_as_percent_of_their_mean_size": null}, "optB88-vdW against rev-vdW-DF2": {"on_each_member's_sign": {"agree": 2, "disagree": 0}, "on_each_pair's_order": {"agree": 0, "disagree": 0, "too_close_to_tell": 1}, "mean_difference": 0.12, "mean_absolute_difference_as_percent_of_the_mean_size": 26.7, "mean_absolute_difference_in_changes_between_members_as_percent_of_their_mean_size": null}, "RPBE against rev-vdW-DF2": {"on_each_member's_sign": {"agree": 2, "disagree": 0}, "on_each_pair's_order": {"agree": 0, "disagree": 0, "too_close_to_tell": 1}, "mean_difference": 0.165, "mean_absolute_difference_as_percent_of_the_mean_size": 36.7, "mean_absolute_difference_in_changes_between_members_as_percent_of_their_mean_size": null}}}]}